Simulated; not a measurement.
{"material": "amorphous SiO₂/largely crystalline HfO₂ with an oxide layer of 75% Ta and 25% Gd", "family": "dipole layers between amorphous silica and largely crystalline hafnia", "design": {"dopant": "Gd", "codopant": "Ta", "share": 75}, "added_cations_1e14_per_cm2": {"Gd": 1.81, "Ta": 5.44}, "method": "Learned potentials made this structure. NEP89 quenched the two films, and PET-MAD relaxed them, and then, with every mass set to 25 u, melted the middle of the stack at 5000 K, held it at 3200 K for 4.5 ps, cooled it to 1400 K in 9 ps and then to 100 K, and relaxed it. r²SCAN in VASP at 420 eV (PAW, Γ point, dipole correction) then relaxed it for up to 12 steps, towards 0.12 eV/Å. Atoms tagged 0 stayed where the potentials put them, and those tagged 2 moved as one body. A threshold shift is the vacuum step of a blank, which is the same stack with a layer of HfO₂, less this stack's. The learned potential is poor for open 4f shells, so it melted Y in place of Gd, and only the DFT relaxation tells the two apart. There Gd is trivalent, with its 4f electrons held in the core, so their levels are left out of the gap. Our DFT code has no PAW file of Eu, Gd or Yb with 4f in the core, so VASP calculated these cells. The undoped ones are our DFT code's.", "check_against_measurements": "This method missed its check: for six elements, differences between mean shifts were 0.32 V off, where 0.25 was allowed and predicting no change gives 0.44. That supports a large change's direction, and not its size. The other quantities are unchecked. Measured with Gd alone, in other stacks: about −0.35 V from a cap of unknown dose, though +0.11 V without the gate's silicon overlayer (Caraveo-Frescas et al., Applied Physics Letters, 2012).", "limits": "There is no silicon channel, gate metal or fixed charge, and the layer was put at the interface by hand. The potentials have no explicit long-range electrostatics. PET-MAD's energies favour large dipoles more than r²SCAN's do, so it probably exaggerates differences between layers. The slab's free faces can set its gap. The melt's height is fixed by an assumed volume for each oxide, which the added thickness mostly repeats.", "note": "This is one small glass. Its step scatters from glass to glass by 0.6 to 1.2 V, depending on the layer, so only the mean of many is a prediction. A state's shares are of its weight inside VASP's PAW spheres, and another division would give other shares.", "zero_of_the_shifts": "The blank only adds HfO₂ to HfO₂, which should shift nothing, yet its vacuum step lies 0.26 ± 0.05 V from that of the stack with no layer, for an unknown cause. So the zero of these shifts is unsure by about that much, and those from the blank were mostly more negative than the measured ones. This layer's mean shift is negative from the blank and positive from the stack with no layer, so the calculation doesn't show which way it moves a threshold.", "threshold_shift_of_all_cells_V": {"mean": -0.2, "standard_error": 0.069, "cells": 125, "mean_from_the_stack_with_no_layer": 0.067}, "r2SCAN": {"vacuum_step_hafnia_less_silica_eV": -1.916, "slab_gap_eV": 3.62, "highest_filled_state_shares": {"Si": 0.01, "O": 0.94, "Hf": 0.02, "Ta": 0.03, "Gd": 0.01}, "lowest_empty_state_shares": {"Si": 0.0, "O": 0.14, "Hf": 0.14, "Ta": 0.72, "Gd": 0.0}, "threshold_shift_V": 0.3, "largest_force_left_eV_per_angstrom": 0.111, "dopants": {"Gd": {"effective_coordination_number": 4.93, "oxygen_bond_angstrom": 2.248, "share_of_its_oxygens_on_Si": 0.45, "share_of_its_oxygens_on_Hf": 0.64}, "Ta": {"effective_coordination_number": 4.85, "oxygen_bond_angstrom": 1.942, "share_of_its_oxygens_on_Si": 0.11, "share_of_its_oxygens_on_Hf": 0.75}}, "Si_O_Si_bridges": 43, "oxygens_on_one_Si": 10, "O_O_bonds": 0}, "structure_from_the_learned_potentials": {"cell_angstrom": [10.5, 10.5, 30.0], "elements": "Si O Si O O O O O O Si O O O O Si Si O Si O Si O O O O Si O Si Si O O Si O O Si Si Si O O O Si O Si O O O Si Si Si Si O O O O O O O O O O O Si Si O O Si O O Si O O O O Hf O O O O O O O O O O O Hf Hf Hf O Hf O O O O O Hf Hf O O Hf O Hf O O O Hf O O O O Hf Hf O O Hf O O O O Hf Hf O O Hf Hf O O Hf O O Hf O O O Hf Hf O O O Hf O Hf O Hf O O O O Ta O O Ta Ta Ta O O O O O O O Gd O Ta O Ta O O O O Gd", "tags": "11101010110010101110000110000110000010011010110111100110111000100001110011112122211211121222111221212222121122212221211121121112211112211221222211111111111111111111111111", "positions_angstrom": [[3.321, 9.549, 11.487], [10.362, 1.027, 10.409], [0.706, 9.107, 12.839], [9.895, 1.526, 6.344], [6.359, 2.743, 12.73], [2.95, 8.216, 5.621], [2.6, 6.974, 15.6], [3.954, 6.67, 9.046], [8.755, 2.063, 12.218], [10.024, 1.099, 12.01], [7.539, 0.433, 5.575], [5.524, 9.154, 5.546], [4.032, 8.527, 12.532], [8.316, 4.594, 7.987], [6.891, 8.851, 11.088], [4.426, 3.384, 8.869], [3.302, 2.227, 12.822], [7.233, 4.406, 9.165], [2.807, 2.224, 15.512], [0.412, 2.685, 6.886], [1.203, 8.597, 7.533], [1.874, 0.763, 8.511], [1.94, 2.366, 6.47], [7.287, 5.807, 9.964], [8.181, 6.04, 11.291], [10.326, 4.081, 6.321], [7.068, 9.426, 6.016], [8.041, 10.284, 8.616], [0.317, 2.795, 8.515], [5.648, 8.387, 10.142], [3.683, 2.676, 16.785], [9.375, 7.399, 7.567], [2.1, 6.208, 7.116], [9.219, 7.242, 5.949], [4.06, 9.236, 6.276], [2.875, 1.327, 7.321], [2.083, 2.348, 10.512], [3.12, 4.274, 8.541], [8.546, 5.795, 5.624], [7.63, 3.191, 11.893], [6.39, 9.578, 12.453], [1.636, 7.568, 6.343], [7.756, 7.576, 11.665], [5.764, 4.244, 8.516], [7.525, 3.234, 10.248], [3.485, 1.995, 11.234], [8.265, 1.59, 6.452], [4.306, 8.203, 9.265], [0.511, 6.908, 10.728], [4.523, 2.97, 10.444], [7.7, 9.932, 10.16], [0.289, 7.352, 5.416], [3.415, 0.221, 6.277], [9.774, 5.928, 11.016], [3.043, 8.783, 10.111], [9.588, 9.929, 8.28], [7.922, 4.786, 12.306], [4.034, 0.456, 11.089], [9.881, 9.994, 12.456], [7.849, 1.303, 8.031], [10.303, 8.498, 8.33], [2.657, 5.803, 8.59], [1.581, 6.084, 9.819], [7.112, 9.356, 7.648], [8.732, 4.411, 6.443], [4.313, 8.902, 7.827], [8.168, 8.371, 5.415], [0.998, 1.715, 9.512], [1.942, 10.034, 12.193], [10.486, 8.164, 9.871], [4.19, 2.051, 7.967], [7.878, 3.098, 5.95], [1.982, 0.952, 14.132], [4.254, 3.298, 20.538], [9.39, 5.726, 19.186], [7.74, 0.815, 20.956], [0.71, 4.313, 24.584], [7.738, 3.408, 20.539], [4.211, 4.313, 24.584], [0.711, 9.562, 24.585], [9.463, 1.904, 22.575], [4.357, 0.785, 20.863], [2.206, 5.218, 19.01], [7.711, 9.561, 24.584], [4.43, 10.0, 19.196], [5.682, 7.204, 20.546], [7.814, 10.083, 19.323], [4.212, 9.562, 24.584], [2.256, 7.033, 20.232], [5.962, 9.879, 22.765], [5.96, 1.906, 22.575], [9.462, 9.878, 22.764], [0.264, 10.034, 17.309], [1.128, 9.302, 14.394], [4.26, 4.676, 18.926], [2.461, 8.411, 24.155], [4.208, 7.122, 24.522], [0.62, 5.911, 20.98], [9.462, 3.162, 24.157], [0.718, 8.37, 20.883], [4.212, 5.747, 23.054], [7.714, 4.312, 24.585], [7.714, 7.12, 24.525], [4.213, 1.872, 24.531], [0.678, 9.754, 19.356], [2.461, 4.631, 22.766], [4.573, 6.459, 17.821], [4.707, 9.951, 17.272], [9.462, 4.626, 22.762], [5.962, 3.161, 24.158], [9.462, 8.411, 24.156], [9.219, 8.642, 19.476], [0.712, 7.12, 24.528], [4.213, 0.5, 23.059], [2.456, 7.157, 22.571], [6.1, 3.47, 18.453], [0.712, 1.871, 24.53], [9.553, 0.822, 19.026], [7.375, 7.805, 16.238], [6.306, 0.503, 16.652], [2.463, 1.909, 22.576], [1.495, 7.992, 18.542], [9.51, 2.283, 20.452], [2.462, 3.163, 24.159], [4.067, 0.015, 14.326], [2.472, 0.198, 19.21], [2.524, 1.953, 20.337], [5.963, 4.629, 22.766], [5.962, 7.155, 22.573], [6.022, 2.276, 20.414], [3.876, 8.321, 20.133], [0.715, 2.859, 17.387], [6.2, 0.884, 18.843], [7.713, 0.497, 23.057], [0.711, 5.748, 23.055], [0.322, 1.205, 15.287], [4.028, 5.949, 20.845], [7.712, 1.87, 24.527], [0.713, 0.499, 23.058], [9.124, 7.768, 15.625], [7.714, 5.746, 23.055], [9.465, 7.154, 22.573], [5.962, 8.412, 24.154], [2.463, 9.883, 22.767], [8.232, 1.332, 16.612], [0.801, 3.163, 20.101], [0.729, 1.735, 12.849], [0.453, 4.517, 18.304], [0.39, 5.669, 16.941], [6.159, 5.531, 19.625], [7.579, 4.666, 18.599], [5.231, 9.168, 13.925], [10.077, 1.316, 16.92], [6.259, 8.993, 19.922], [4.631, 5.063, 14.52], [3.389, 2.467, 18.368], [5.179, 2.158, 16.232], [6.688, 9.76, 15.112], [7.774, 6.722, 20.992], [0.866, 7.621, 12.179], [4.855, 3.017, 14.098], [7.426, 9.316, 17.506], [4.169, 6.178, 15.94], [5.469, 7.556, 15.144], [9.595, 7.095, 20.557], [0.717, 0.757, 20.952], [3.772, 4.326, 16.851], [9.097, 3.441, 18.444], [7.404, 5.912, 17.192], [0.71, 7.915, 16.323]]}, "structure_after_r2SCAN": {"cell_angstrom": [10.5, 10.5, 30.0], "elements": "Si O Si O O O O O O Si O O O O Si Si O Si O Si O O O O Si O Si Si O O Si O O Si Si Si O O O Si O Si O O O Si Si Si Si O O O O O O O O O O O Si Si O O Si O O Si O O O O Hf O O O O O O O O O O O Hf Hf Hf O Hf O O O O O Hf Hf O O Hf O Hf O O O Hf O O O O Hf Hf O O Hf O O O O Hf Hf O O Hf Hf O O Hf O O Hf O O O Hf Hf O O O Hf O Hf O Hf O O O O Ta O O Ta Ta Ta O O O O O O O Gd O Ta O Ta O O O O Gd", "tags": "11101010110010101110000110000110000010011010110111100110111000100001110011112122211211121222111221212222121122212221211121121112211112211221222211111111111111111111111111", "positions_angstrom": [[3.347, 9.63, 11.493], [10.346, 1.065, 10.416], [0.742, 9.232, 12.826], [9.895, 1.526, 6.344], [6.334, 2.794, 12.708], [2.95, 8.216, 5.621], [2.636, 7.288, 15.548], [3.954, 6.67, 9.046], [8.748, 2.123, 12.235], [10.007, 1.153, 12.012], [7.539, 0.433, 5.575], [5.524, 9.154, 5.546], [4.052, 8.669, 12.601], [8.316, 4.594, 7.987], [6.902, 8.882, 11.094], [4.426, 3.384, 8.869], [3.271, 2.373, 12.818], [7.234, 4.432, 9.16], [2.846, 2.472, 15.528], [0.412, 2.685, 6.886], [1.203, 8.597, 7.533], [1.874, 0.763, 8.511], [1.94, 2.366, 6.47], [7.323, 5.835, 9.959], [8.201, 6.078, 11.296], [10.326, 4.081, 6.321], [7.068, 9.426, 6.016], [8.041, 10.284, 8.616], [0.317, 2.795, 8.515], [5.65, 8.399, 10.168], [3.705, 2.988, 16.797], [9.375, 7.399, 7.567], [2.1, 6.208, 7.116], [9.219, 7.242, 5.949], [4.06, 9.236, 6.276], [2.875, 1.327, 7.321], [2.087, 2.35, 10.501], [3.12, 4.274, 8.541], [8.546, 5.795, 5.624], [7.623, 3.237, 11.888], [6.447, 9.663, 12.453], [1.636, 7.568, 6.343], [7.763, 7.61, 11.664], [5.764, 4.244, 8.516], [7.53, 3.268, 10.251], [3.484, 2.062, 11.243], [8.265, 1.59, 6.452], [4.318, 8.206, 9.269], [0.543, 6.955, 10.761], [4.52, 3.033, 10.456], [7.704, 9.95, 10.159], [0.289, 7.352, 5.416], [3.415, 0.221, 6.277], [9.804, 5.981, 11.08], [3.087, 8.821, 10.138], [9.588, 9.929, 8.28], [7.914, 4.829, 12.313], [4.073, 0.538, 11.126], [9.876, 10.055, 12.461], [7.849, 1.303, 8.031], [10.303, 8.498, 8.33], [2.657, 5.803, 8.59], [1.596, 6.11, 9.84], [7.112, 9.356, 7.648], [8.732, 4.411, 6.443], [4.313, 8.902, 7.827], [8.168, 8.371, 5.415], [0.995, 1.716, 9.508], [1.95, 10.138, 12.137], [10.496, 8.179, 9.874], [4.19, 2.051, 7.967], [7.878, 3.098, 5.95], [2.008, 1.149, 14.149], [4.317, 3.748, 20.523], [9.473, 6.14, 19.211], [7.809, 1.285, 20.971], [0.778, 4.821, 24.601], [7.784, 3.857, 20.552], [4.279, 4.822, 24.602], [0.779, 10.071, 24.602], [9.531, 2.412, 22.592], [4.431, 1.255, 20.901], [2.301, 5.637, 19.05], [7.779, 10.07, 24.601], [4.499, 10.438, 19.259], [5.759, 7.645, 20.574], [7.858, 10.531, 19.337], [4.28, 10.07, 24.602], [2.336, 7.464, 20.271], [6.03, 10.387, 22.782], [6.028, 2.414, 22.592], [9.53, 10.387, 22.781], [0.342, 10.427, 17.388], [1.167, 9.546, 14.376], [4.334, 5.105, 18.894], [2.529, 8.92, 24.172], [4.276, 7.63, 24.539], [0.706, 6.363, 21.012], [9.53, 3.67, 24.174], [0.8, 8.816, 20.934], [4.28, 6.255, 23.072], [7.782, 4.821, 24.602], [7.782, 7.628, 24.542], [4.281, 2.38, 24.549], [0.732, 10.184, 19.43], [2.529, 5.139, 22.783], [4.641, 6.786, 17.727], [4.741, 10.333, 17.34], [9.53, 5.134, 22.779], [6.03, 3.67, 24.175], [9.53, 8.919, 24.173], [9.262, 9.105, 19.561], [0.78, 7.628, 24.546], [4.281, 1.008, 23.076], [2.524, 7.666, 22.588], [6.145, 3.89, 18.483], [0.78, 2.38, 24.548], [9.612, 1.236, 19.07], [7.41, 8.195, 16.253], [6.338, 0.841, 16.678], [2.531, 2.418, 22.594], [1.521, 8.384, 18.62], [9.561, 2.715, 20.471], [2.53, 3.672, 24.176], [4.059, 0.248, 14.316], [2.536, 0.59, 19.316], [2.595, 2.394, 20.353], [6.031, 5.138, 22.784], [6.03, 7.663, 22.59], [6.075, 2.721, 20.423], [3.968, 8.716, 20.082], [0.784, 3.227, 17.417], [6.251, 1.301, 18.861], [7.781, 1.005, 23.074], [0.779, 6.257, 23.072], [0.371, 1.509, 15.328], [4.114, 6.409, 20.89], [7.78, 2.378, 24.544], [0.781, 1.007, 23.075], [9.163, 8.158, 15.685], [7.782, 6.254, 23.072], [9.533, 7.663, 22.59], [6.03, 8.92, 24.172], [2.531, 10.391, 22.785], [8.259, 1.654, 16.68], [0.869, 3.592, 20.129], [0.716, 1.786, 12.855], [0.537, 4.896, 18.345], [0.464, 6.032, 16.964], [6.208, 6.016, 19.581], [7.645, 5.083, 18.631], [5.263, 9.411, 13.928], [10.124, 1.689, 16.958], [6.335, 9.455, 20.022], [4.647, 5.338, 14.439], [3.436, 2.801, 18.391], [5.219, 2.485, 16.262], [6.688, 10.063, 15.161], [7.842, 7.105, 21.03], [0.904, 7.724, 12.197], [4.845, 3.248, 14.072], [7.442, 9.665, 17.57], [4.196, 6.459, 15.865], [5.534, 7.824, 15.14], [9.667, 7.527, 20.574], [0.759, 1.224, 20.985], [3.785, 4.643, 16.842], [9.18, 3.841, 18.488], [7.493, 6.302, 17.204], [0.775, 8.274, 16.366]]}, "run_times": ["melt and quench of 2 cells with the learned potential PET-MAD, 64 runs (170 atoms): 2,797 to 6,468 s each on 4 vCPUs (AMD EPYC, Intel Xeon).", "r²SCAN relaxation in VASP, 127 runs (170 atoms): 1,144 to 11,300 s each on 16 vCPUs (AMD EPYC, Intel Xeon).", "HSE06 single point in VASP, 4 runs (170 atoms): 1,618 to 2,633 s each on 16 vCPUs (AMD EPYC)."]}